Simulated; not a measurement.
{"formula": "Y2HfIr4Si3", "space_group": "P-4m2", "property": "orbital make-up of the electronic states", "method": {"name": "r²SCAN, with Löwdin's projections of the states", "program": "our DFT code", "known_error": "In our tests on 61 crystals, our DFT code and VASP agreed within 0.05 eV on a centre and 1 point on a share nine times in ten, but another choice of orbitals often changes a share by 10 to 60% of itself, and typically moves a centre by 0.1 eV, or by 0.3 for an early metal's d and 0.7 for a metal's p."}, "notes": ["Our DFT code projects the states on free atoms' orbitals, made orthogonal by Löwdin's method, and our own script averages over energy, so counts and shares are approximate.", "A shell's centre is the mean energy of the middle 80% of its filled states, over all its element's atoms, and its marks are the means around their 10% and 90% points. Its count includes its share of the bonds, so a formally empty shell has one too.", "Energies are from the Fermi level, and states are counted down to −12 eV, or −17 for Y 4d, Hf 5d and Si 3p. A shell may have gaps between its marks, so its centre is a mean and needn't be a level. Weight in a distant band can pull a mark far out, and the centre too.", "Densities of states are of both spins, and are converged to about 5%, except beside narrow peaks and in dips. Those at the Fermi level are averaged over about 0.1 eV, so beside a steep edge they take in its tail.", "The rest of the states lies in shells that aren't named, such as most elements' outer s, or in no orbital, as between the atoms. Most metals' empty p shells aren't projected on, so their neighbours' counts and shares take in part of that weight.", "The d shell of Y is wide enough to take in part of the neighbours' states, so its weight in the filled states and at the Fermi level can be too high.", "These states are calculated without spin–orbit coupling, which would split Hf 5d and Ir 5d."], "structure": {"cell": {"a": 4.07, "c": 10.625}, "sites": [["Y", "2g", 0, 0.5, 0.2679], ["Hf", "1a", 0, 0, 0], ["Ir", "1c", 0.5, 0.5, 0.5], ["Ir", "1d", 0, 0, 0.5], ["Ir", "2g", 0, 0.5, 0.8476], ["Si", "1b", 0.5, 0.5, 0], ["Si", "2g", 0, 0.5, 0.6226]], "relaxed_in": "r²SCAN", "starting_structure": "a calculated one from the Alexandria database"}, "values": {"filled_shells": {"Y 4d": {"electrons_per_atom": 2.0, "centre_eV": -2.95, "lower_mark_eV": -7.4, "upper_mark_eV": -0.4}, "Hf 5d": {"electrons_per_atom": 3.1, "centre_eV": -3.18, "lower_mark_eV": -6.3, "upper_mark_eV": -0.5}, "Ir 5d": {"electrons_per_atom": 8.1, "centre_eV": -3.43, "lower_mark_eV": -5.7, "upper_mark_eV": -1.6}, "Si 3p": {"electrons_per_atom": 2.9, "centre_eV": -4.23, "lower_mark_eV": -6.5, "upper_mark_eV": -1.0}}, "states_at_the_fermi_level_per_eV_per_atom": 0.36, "mean_states_per_eV_per_atom_in_ranges_from_the_fermi_level": {"−1.5 to 0 eV": 0.46, "−0.3 to 0 eV": 0.39, "0 to 0.3 eV": 0.4, "0 to 1.5 eV": 0.47}, "shares_at_the_fermi_level_percent": {"Ir 5d": 27, "Y 4d": 24, "Si 3p": 22, "Hf 5d": 14, "the rest": 13}, "states_at_the_fermi_level_per_eV_per_atom_of_its_element": {"Y 4d": 0.44, "Hf 5d": 0.5, "Ir 5d": 0.24, "Si 3p": 0.26}}, "ground_state": {"method": "r²SCAN", "program": "our DFT code", "energy_above_hull_meV_per_atom": 22, "magnetic_order": "none"}, "notes_on_the_results": {"notes": ["Within 1.5 eV of the Fermi level the density of states, per eV and atom and averaged over about 0.1 eV, is highest (0.75) at +0.50 eV. It stays above half of that from +0.08 to +1.08 eV. Within 1.5 eV of the Fermi level it is lowest (0.19) at +1.25 eV."]}, "run_times": {"this_property": ["Our DFT code, r²SCAN single point with density of states (10 atoms, 324 k-points, 1,792-point k-mesh for the density of states): 32 s on 16 vCPUs (AMD EPYC)."]}}